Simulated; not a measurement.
{"formula": "Ge3N4", "space_group": "Fd-3m", "property": "the thermal expansion, the Grüneisen parameter, and the volume and bulk modulus when warm", "method": {"name": "quasi-harmonic phonons, starting from the crystal as relaxed in r²SCAN", "program": "The DFT code; the learned potential PET-OMAD; the learned potential PET-MAD; the learned potential PET-OMat", "settings": {"functional": "PBEsol", "axes": false}, "run_in": "PBEsol", "by_quantity": ["bulk modulus: PBEsol, Reuss's bound at 300 K, on the crystal relaxed again in that", "Grüneisen parameter, linear thermal expansion: PBEsol, quasi-harmonic to first order, at 300 K, on the crystal relaxed again in that", "heat capacity: PBEsol, quasi-harmonic to first order, at constant pressure, with the electrons' part, if any, at 300 K, on the crystal relaxed again in that", "mean linear thermal expansion: PBEsol, quasi-harmonic to first order, on the crystal relaxed again in that"], "in_general": "Phonons at a few wavevectors are calculated with the crystal pulled and pushed, after relaxing it in the chosen functional. Grüneisen's relation gives the expansion, at the volume of 0 K. Further anharmonicity and magnetic disorder are left out. For 50 simple crystals at 300 K, PBEsol and r²SCAN were typically 5–10% off measurement, and one time in ten a quarter off (Adachi, 2009; Corruccini and Gniewek, 1961; others). The DFT code gives the forces and stresses. Our own scripts take the compliance and the phonons by finite differences, and sum over the modes. Learned potentials, on structures that they relaxed, usually guide the choice of wavevectors and swelling.", "caveats": ["Learned potentials only chose its wavevectors and screened its stability.", "This first-order formula was chosen here over the full quasi-harmonic one because it matched measured expansions better, and this crystal may have been among those compared."]}, "caution": "Some of these results are doubtful; see the notes after them.", "values": {"mean_linear_thermal_expansion_at_300_K_by_PBEsol_in_10⁻⁶/K": 5.3, "mean_linear_thermal_expansion_from_300_to_1000_K_by_PBEsol_in_10⁻⁶/K": 7.0, "mean_Grüneisen_parameter_at_300_K_by_PBEsol": 1.27, "thermal_pressure_coefficient_at_300_K_by_PBEsol_in_MPa/K": 3.58, "Reuss_bulk_modulus_at_300_K_by_PBEsol_in_GPa": "224.0 (and 233.4 at 0 K without vibrations)", "heat_capacity_at_constant_pressure_at_300_K_by_PBEsol_in_J/(K·mol_of_atoms)": 17.1, "volume_at_300_K_with_vibrations_by_PBEsol_in_Å³_per_atom": "10.06 (and 9.96 without them)", "mean_linear_thermal_expansion_at_300_K_in_the_full_quasi-harmonic_approximation_by_PBEsol_in_10⁻⁶/K": 5.4, "share_of_the_positive_part_of_the_expansion_at_300_K_that_modes_with_a_negative_Grüneisen_parameter_cancel_by_PBEsol_in_%": 0}, "structure": {"origin_choice": 2, "cell": {"a": 8.215}, "sites": [["Ge", "8a", 0.125, 0.125, 0.125], ["Ge", "16d", 0.5, 0.5, 0.5], ["N", "32e", 0.2581, 0.2581, 0.2581]], "relaxed_in": "r²SCAN", "starting_structure": "a calculated one from the Materials Project"}, "notes_on_the_results": {"notes": ["Thermal expansion, quasi-harmonic to first order, in the DFT code with PBEsol, after relaxing the crystal again in that method, to 9.96 Å³ per atom. The phonons are frozen waves at one special wavevector, in a supercell of 28 atoms, with the crystal pulled and pushed by up to 0.8%. The wavevectors were chosen by the learned potentials PET-OMAD and PET-MAD, which give 5.2 and 5.6 × 10⁻⁶/K for the mean coefficient, on structures that the potentials relaxed and DFT didn't. In our tests such a set typically missed a denser one's mean coefficient by 1%, and one time in ten by 4%.", "At 300 K the mean linear coefficient is 5.3 × 10⁻⁶/K. The mean coefficient is 1.4 at 100 K, 3.7 at 200 K, 6.2 at 400 K, 6.7 at 500 K, 7.3 at 700 K, 7.6 at 1000 K and 7.8 at 1300 K, and averages 7.0 from 300 to 1000 K. The modes and the stiffness are kept as at 0 K, so a real crystal's coefficient usually rises further when hot.", "At 300 K the coefficient is the mean Grüneisen parameter, 1.27, times the heat capacity, 2.81 J/(K cm³), over three times the bulk modulus, 226.1 GPa by Reuss's bound, all at the volume that zero-point motion gives at 0 K. The first two multiply to the thermal pressure coefficient, by which the pressure rises at fixed volume: 3.58 MPa/K. The full quasi-harmonic approximation, which lets the crystal soften as it swells and here, as a simplification, takes each frequency as a straight line in the strain, gives 5.4 × 10⁻⁶/K, and in insulators tends to overshoot.", "The lowest third of the modes, at 211 cm⁻¹ on average and with 94% of their kinetic energy on Ge, have a Grüneisen parameter of 1.18, and add 2.2 × 10⁻⁶/K to the mean coefficient. For the middle third (69% on N, and so perhaps on both sides of a gap in the spectrum) those are 1.26 and 1.7, and for the highest (676 cm⁻¹, 96% on N) 1.47 and 1.3. In our test, a finer set of wavevectors typically moved such a parameter by under 0.1, but by up to 0.4, and a frequency by up to 6%. No mode at these wavevectors has a negative Grüneisen parameter.", "Zero-point motion changes the static crystal's volume by +0.80%, and warming to 300 K by a further +0.23%, which makes 10.06 Å³ per atom. That takes the bulk modulus from the static crystal's 233.4 GPa to 224.0. The heat capacity at 300 K is 17.0 J/(K·mol of atoms) at constant volume, and 17.1 at constant pressure.", "The calculated modes' frequencies follow, in cm⁻¹ at the volume of 0 K, with each one's Grüneisen parameter under an even pressure in brackets. At X: 2 × 150 (1.12), 2 × 168 (0.53), 2 × 200 (1.51), 2 × 216 (1.18), 2 × 223 (1.15), 2 × 253 (1.74), 2 × 269 (1.09), 2 × 312 (1.53), 2 × 347 (1.17), 2 × 454 (1.04), 2 × 483 (1.23), 2 × 508 (1.36), 2 × 525 (1.21), 2 × 575 (1.24), 2 × 598 (1.17), 2 × 633 (1.13), 2 × 644 (1.92), 2 × 645 (1.53), 2 × 656 (1.47), 2 × 744 (1.63), 2 × 809 (1.57).", "In DFT the crystal is stable at the wavevectors that were calculated, near the volume that zero-point motion gives it, and hasn't been tested elsewhere. It is stable throughout the zone in the learned potentials PET-OMAD, PET-MAD and PET-OMat, on structures that the potentials relaxed and DFT didn't. Left out are defects, melting and other changes of phase, and any anharmonicity beyond the modes' shift with strain."], "on_the_method": {"caveats": ["The wavevectors were chosen by the learned potentials PET-OMAD and PET-MAD, which give 5.2 and 5.6 × 10⁻⁶/K for the mean coefficient, on structures that the potentials relaxed and DFT didn't. In our tests such a set typically missed a denser one's mean coefficient by 1%, and one time in ten by 4%.", "For the middle third (69% on N, and so perhaps on both sides of a gap in the spectrum) those are 1.26 and 1.7, and for the highest (676 cm⁻¹, 96% on N) 1.47 and 1.3. In our test, a finer set of wavevectors typically moved such a parameter by under 0.1, but by up to 0.4, and a frequency by up to 6%."]}}, "run_times": {"this_calculation": ["PBEsol single point, 10 runs (14 atoms): from 2 s to 4 s (both of those: 6×6×6 k-mesh) on 4 vCPUs (AMD EPYC), summing to 30 s.", "PBEsol single point, 8 runs (28 atoms, 90 k-points): 8 to 21 s each on 16 vCPUs, summing to 1.9 min.", "PBEsol relaxation (14 atoms, 4×4×4 k-mesh, 4 steps): 16 s on 4 vCPUs (AMD EPYC).", "The learned potential PET-OMAD, relaxation, and quasi-harmonic phonons in supercells (14-atom unit cell): 76 s on 4 vCPUs (AMD EPYC).", "The learned potential PET-MAD, relaxation, and quasi-harmonic phonons in supercells (14-atom unit cell): 84 s on 4 vCPUs (AMD EPYC).", "The learned potential PET-OMat, relaxation, and quasi-harmonic phonons in supercells (14-atom unit cell): 77 s on 4 vCPUs (AMD EPYC).", "Together these used 49 vCPU-minutes."]}}